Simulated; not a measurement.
{"formula": "SrBi2O6", "space_group": "P6_3/mcm", "property": "Bader charges", "method": {"name": "r²SCAN, with Bader's analysis of the density", "program": "our DFT code", "known_error": "In our tests on over 100 crystals, our DFT code's and VASP's mean charges of an element differed by 0.01 e in the median, and by about 0.3 e at most, in perchlorates, where our DFT code's match a calculation with all the electrons."}, "notes": ["A Bader charge is not an oxidation state: in a salt it's usually smaller, and in an alloy it also counts how the atoms share the space.", "Our own script averages the atoms' charges, and gives any maximum of the density on a bond between two like atoms of a non-metal or metalloid to those atoms.", "The values leave out spin–orbit coupling.", "The remaining notes are on the crystal's structure and ground state.", "The gap in r²SCAN is typically 20 to 30% too narrow, by our tests."], "caution": "The crystal's structure or ground state is in some doubt; see the notes after the results.", "structure": {"cell": {"a": 5.547, "c": 10.947}, "sites": [["Sr", "2a", 0, 0, 0.25], ["Bi", "4d", "1/3", "2/3", 0], ["O", "12k", 0.3694, 0, 0.1068]], "relaxed_in": "r²SCAN", "starting_structure": "a guess, made by putting other elements into another crystal's structure, and relaxing or resizing it with learned potentials"}, "values": {"mean_charges_e": {"Sr": 1.72, "Bi": 2.59, "O": -1.15}, "mean_basin_volumes_Å3": {"Sr": 18.9, "Bi": 12.8, "O": 16.9}}, "ground_state": {"method": "r²SCAN", "program": "our DFT code", "energy_above_hull_meV_per_atom": 31, "magnetic_order": "none"}, "notes_on_the_results": {"notes": ["The remaining notes are on the crystal's structure and ground state.", "Another structure of this formula, a measured one (COD 1544910) in space group P-31m, lies 10 meV per atom below the crystal."]}, "run_times": {"this_property": ["Our DFT code, r²SCAN single point with Bader charges (18 atoms, 196 k-points): 15 s on 4 vCPUs (AMD EPYC)."]}}